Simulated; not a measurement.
{"material": "amorphous Hf₅₄Si₄₆ oxynitride with 50% N", "nominal_atomic_percent": {"Hf": 20.77, "N": 30.77, "O": 30.77, "Si": 17.69}, "how_its_cells_were_made": "The learned potential PET-MAD-S 1.6 cooled 6 melts of about 100 atoms (starting temperature 4200 to 4400 K) at 93 to 98 K/ps, with its pressure corrected to DFT's, to 45% of their starting temperature, and then to 300 K in a few ps. VASP, in r²SCAN+rVV10 without spin, then relaxed each glass's atoms and volume at 0 K. Springs kept the hot anions from pairing. So fast a quench leaves more disorder than a real glass has, and the composition may really crystallise or unmix.", "cell": "Number 1 of 6. One cell's values scatter about the glass's.", "atoms_in_the_cell": {"Hf": 22, "N": 32, "O": 32, "Si": 18}, "structure": {"method": "A learned potential's quench, last relaxed in r²SCAN+rVV10 by our DFT code.", "cubic_cell_side_angstrom": 10.814, "positions_angstrom": {"Hf": [[1.46, 3.11, 2.84], [6.78, 10.78, 5.13], [8.89, 2.65, 3.09], [8.46, 9.07, 8.2], [5.44, 8.28, 3.26], [4.28, 0.26, 2.16], [0.63, 3.03, 9.24], [10.43, 9.83, 0.14], [7.08, 9.11, 0.22], [7.26, 5.75, 2.14], [9.54, 5.11, 0.34], [0.7, 0.21, 3.67], [10.44, 6.69, 3.48], [0.79, 4.75, 5.49], [2.15, 8.76, 1.5], [4.0, 4.61, 4.16], [4.56, 5.96, 1.04], [6.66, 0.83, 8.08], [5.67, 4.07, 9.55], [10.67, 8.79, 5.89], [1.21, 0.24, 7.67], [9.35, 1.58, 6.31]], "N": [[3.36, 4.28, 2.26], [6.03, 10.74, 0.97], [6.95, 1.75, 5.97], [7.25, 10.24, 9.29], [4.1, 8.15, 4.77], [2.47, 1.83, 9.04], [0.14, 0.18, 5.7], [3.13, 10.55, 0.23], [0.72, 10.03, 1.84], [7.69, 4.67, 9.3], [8.25, 6.13, 4.2], [4.27, 7.56, 7.5], [7.07, 7.36, 8.51], [10.11, 8.83, 3.82], [5.83, 9.79, 6.58], [5.1, 2.89, 7.69], [2.96, 1.16, 6.56], [0.48, 0.59, 9.93], [6.78, 2.29, 10.11], [10.69, 1.85, 2.91], [9.72, 3.17, 10.26], [9.15, 3.44, 5.11], [2.14, 3.32, 4.81], [2.63, 9.58, 8.52], [0.75, 5.28, 10.02], [2.04, 2.36, 0.83], [5.97, 7.52, 1.38], [4.6, 2.72, 4.81], [0.07, 6.63, 5.4], [2.64, 1.03, 3.56], [1.9, 8.48, 6.1], [8.83, 4.39, 2.06]], "O": [[1.62, 6.97, 8.23], [7.31, 2.05, 2.05], [2.66, 5.89, 5.12], [0.89, 8.17, 10.69], [6.08, 4.65, 0.87], [0.05, 2.03, 7.59], [3.92, 9.1, 2.26], [2.71, 6.79, 0.69], [8.56, 0.3, 3.93], [7.51, 8.75, 3.89], [6.45, 4.35, 5.41], [3.86, 4.08, 10.47], [0.16, 6.29, 1.43], [4.78, 2.13, 1.21], [5.0, 8.78, 9.79], [8.26, 5.48, 6.79], [4.66, 0.51, 8.8], [8.32, 6.63, 0.76], [9.02, 8.72, 10.12], [1.79, 7.67, 3.33], [0.43, 4.75, 3.48], [10.53, 9.43, 7.85], [9.68, 6.5, 8.58], [8.68, 8.15, 6.24], [5.48, 10.44, 3.67], [0.54, 4.56, 7.58], [8.66, 9.72, 1.59], [5.23, 5.98, 3.16], [5.02, 6.12, 9.71], [6.26, 7.33, 5.54], [8.32, 10.71, 6.85], [8.34, 2.2, 8.08]], "Si": [[7.78, 7.51, 5.09], [8.82, 9.66, 3.2], [5.38, 7.44, 8.82], [8.08, 4.76, 5.36], [1.18, 6.56, 0.19], [5.06, 8.36, 6.18], [5.77, 2.93, 6.0], [0.43, 5.94, 8.47], [8.09, 6.0, 8.31], [2.02, 1.01, 10.56], [3.76, 1.73, 7.94], [8.26, 3.01, 9.49], [2.54, 7.56, 4.81], [6.4, 1.56, 0.81], [3.09, 1.89, 5.03], [2.61, 8.16, 7.62], [3.51, 3.19, 0.95], [3.88, 10.01, 9.56]]}}, "density": {"method": "The volume that VASP's r²SCAN+rVV10 gave after the learned potential's quench.", "known_error": "It was 4% from the measured density (root mean square) in 45 oxide glasses and dense films.", "g_per_cm3": 7.08}, "thermal_conductivity": {"method": "Calculated by the harmonic theory of Allen and Feldman, in r²SCAN+rVV10 without spin, by our plane-wave PAW DFT code. That relaxed the cell's atoms again at its volume, to 0.003 eV/Å, and found its force constants by perturbation theory, at 500 eV and Γ. They were interpolated to 4×4×4 wavevectors, with the long-ranged forces of the Born charges. A mode's diffusivity sums its couplings to the others by the heat flux, and we gave that sum's delta function a Gaussian's standard deviation of 1.3 meV, which is four spacings of the lower half of the modes. The modes have Bose–Einstein statistics, and the structure is frozen at every temperature. Anharmonicity, the long free paths of sound waves, any electrons' heat and a film's interfaces are left out.", "known_error": "It usually reads low, and it failed its check on films. For about 55 bulk oxide glasses at room temperature, it gave a median 0.8 of the measured value, and 0.65 to 1.1 for eight in ten. About a quarter of those were measured as diffusivities, which we multiplied by our own heat capacities. For 19 oxide and nitride films the median was 0.8 too, but that range was 0.5 to 1.6, and it predicted the changes between one laboratory's films no better than assuming none. In–Zn and In–Ga–Zn oxides read 0.45 to 0.75, and no oxide of Hf or Zr could be checked. Other temperatures are nearly unchecked, and the cold values can be much lower still, as Si₃N₄'s was at 100 K.", "at_300_k_w_per_m_k": 0.692, "along_x_y_and_z_at_300_k_w_per_m_k": [0.72, 0.667, 0.69], "by_temperature_w_per_m_k": {"100 K": 0.309, "150 K": 0.442, "200 K": 0.548, "250 K": 0.63, "300 K": 0.692, "400 K": 0.776, "500 K": 0.827, "600 K": 0.858}}, "dielectric_response": {"method": "Perturbation theory in r²SCAN+rVV10 by our DFT code, on a shifted 2×2×2 mesh, with the ions' part from the harmonic modes at Γ. One soft mode can dominate that part in a cell.", "known_error": "These weren't themselves checked against measurements. In 356 oxide cells both constants were a median 2% above those of a method in VASP, whose static constant erred by about 25% against measured oxides. That one was 1.6 to 1.8 times too high for five of nine films with much La or Zr, and only 0.4 to 0.6 of the four highest measured constants, those of Nb₂O₅, SrTa₂O₆, LaLuO₃ and a bismuth borate.", "electronic_dielectric_constant": 4.79, "static_dielectric_constant": 16.8, "mean_born_charges_e": {"Hf": 4.69, "N": -2.81, "O": -2.37, "Si": 3.47}}, "run_times": ["r²SCAN+rVV10 relaxation, perturbation theory with a field and Allen–Feldman sums in our DFT code (104 atoms): 708 s on 16 vCPUs (AMD EPYC)."]}